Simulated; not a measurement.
{"formula": "Tl2SbSe3", "space_group": "C2/m", "property": "orbital make-up of the electronic states", "method": {"name": "r²SCAN+rVV10, with Löwdin's projections of the states", "program": "our DFT code", "known_error": "In our tests on 61 crystals, our DFT code and VASP agreed within 0.05 eV on a centre and 1 point on a share nine times in ten, but another choice of orbitals often changes a share by 10 to 60% of itself, and typically moves a centre by 0.1 eV, or by 0.3 for an early metal's d and 0.7 for a metal's p."}, "notes": ["Our DFT code projects the states on free atoms' orbitals, made orthogonal by Löwdin's method, and our own script averages over energy, so counts and shares are approximate.", "A shell's centre is the mean energy of the middle 80% of its filled states, over all its element's atoms, and its marks are the means around their 10% and 90% points. Its count includes its share of the bonds, so a formally empty shell has one too.", "Energies are from the Fermi level, and states are counted down to −17 eV. A shell may have gaps between its marks, so its centre is a mean and needn't be a level. Weight in a distant band can pull a mark far out, and the centre too.", "Densities of states are of both spins, and are converged to about 5%, except beside narrow peaks and in dips. Those at the Fermi level are averaged over about 0.1 eV, so beside a steep edge they take in its tail.", "The rest of the states lies in shells that aren't named, such as most elements' outer s, or in no orbital, as between the atoms.", "These states are calculated without spin–orbit coupling, which would split Sb 5p, Se 4p and Tl 6p."], "caution": "The crystal's structure or ground state is in some doubt; see the notes after the results.", "structure": {"cell": {"a": 7.172, "b": 12.399, "c": 7.905, "beta": 107.68}, "sites": [["Tl", "2a", 0, 0, 0], ["Tl", "2d", 0, 0.5, 0.5], ["Tl", "4g", 0, 0.333, 0], ["Sb", "4h", 0, 0.1669, 0.5], ["Se", "4i", 0.2386, 0, 0.7166], ["Se", "8j", 0.2389, 0.3335, 0.7154]], "relaxed_in": "r²SCAN+rVV10", "starting_structure": "a calculated one from the Alexandria database"}, "values": {"filled_shells": {"Tl 6s": {"electrons_per_atom": 1.7, "centre_eV": -5.16, "lower_mark_eV": -7.2, "upper_mark_eV": -1.2}, "Tl 6p": {"electrons_per_atom": 1.2, "centre_eV": null, "lower_mark_eV": null, "upper_mark_eV": -1.2}, "Sb 5s": {"electrons_per_atom": 1.9, "centre_eV": -8.3, "lower_mark_eV": -12.1, "upper_mark_eV": -0.9}, "Sb 5p": {"electrons_per_atom": 2.4, "centre_eV": null, "lower_mark_eV": null, "upper_mark_eV": -2.2}, "Se 4p": {"electrons_per_atom": 4.5, "centre_eV": -2.7, "lower_mark_eV": -6.0, "upper_mark_eV": -0.8}}, "states_at_the_fermi_level_per_eV_per_atom": 0.03, "mean_states_per_eV_per_atom_in_ranges_from_the_fermi_level": {"−1.5 to 0 eV": 0.48, "−0.3 to 0 eV": 0.26, "0 to 0.3 eV": 0.066, "0 to 1.5 eV": 0.17}, "shares_at_the_fermi_level_percent": {"Se 4p": 59, "Tl 6s": 18, "Sb 5s": 8, "Tl 6p": 8, "Sb 5p": 2, "the rest": 4}, "states_at_the_fermi_level_per_eV_per_atom_of_its_element": {"Tl 6s": 0.016, "Tl 6p": 0.007, "Sb 5s": 0.015, "Sb 5p": 0.004, "Se 4p": 0.035}}, "ground_state": {"method": "r²SCAN+rVV10", "program": "our DFT code", "energy_above_hull_meV_per_atom": 21, "magnetic_order": "none"}, "notes_on_the_results": {"notes": ["Part of Tl 6p lies far down, among the s bands, which pull its lower mark down to −13.4 eV, and can pull its centre too, which comes out at −5.09 eV, so neither is given as a value.", "Part of Sb 5p lies far down, among the s bands, which pull its lower mark down to −10.6 eV, and can pull its centre too, which comes out at −4.17 eV, so neither is given as a value.", "Within 1.5 eV of the Fermi level the density of states, per eV and atom and averaged over about 0.1 eV, is highest (0.70) at the lower end of that range. Within 1.5 eV of the Fermi level it is lowest (0.025) at +0.05 eV.", "The remaining notes are on the crystal's structure and ground state.", "The ground state's bands, in r²SCAN+rVV10, touch or overlap only slightly, and that functional can close a real gap."]}, "run_times": {"this_property": ["Our DFT code, r²SCAN+rVV10 single point with density of states (12 atoms, 100 k-points, 1,089-point k-mesh for the density of states): 2.3 min on 16 vCPUs (Intel Xeon)."]}}